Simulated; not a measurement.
{"material": "amorphous Ta₀.₈Nd₀.₂O₂.₃ on GaN", "family": "amorphous insulators on GaN and silicon carbide", "design": {"channel": "GaN", "host": "Ta", "guest": "Nd", "share": 0.2, "nitrogen": 0}, "what": "band alignment of amorphous Ta₀.₈Nd₀.₂O₂.₃ on GaN(0001)", "method": "The line-up is the mean of 10 stacks in r²SCAN, and the insulator's edges are the median of 6 vibrating cells in dielectric-dependent PBE0. All were quenched with the learned potential PET-MAD. The channel's edges are HSE06's, with spin–orbit coupling. The code is our DFT code, but for the channel's lattice and spin–orbit shift and the permittivity, which are VASP's. The interfaces are abrupt, with no interlayer. A stack has a gap if r²SCAN gives it over 0.3 eV at its one k-point. The others are averaged in, and the barriers are unsound if they are the majority. The optical permittivity is from r²SCAN in VASP.", "check_against_measurements": {"summary": "Barriers for holes were compared with 18 photoemission values from three groups, mostly of simple oxides on GaN. A change of insulator within one group's values was 0.63 eV off, against 1.03 eV for predicting no change, but among the metal oxides alone it was hardly better than predicting no change. Barriers for electrons failed the same check (1.6 eV off, no better than no change), and oxynitrides, the interface's own dipole and the other properties are unchecked.", "properties": {"barrier for holes": {"bar": "missed, with an error in a change of 0.63 eV, where 0.5 was allowed and predicting no change gives 1.03", "least_change_taken_as_resolved": "0.65 eV"}}, "failed": {"barrier for electrons": "an error in a change of 1.63 eV, against a bar of 0.50 and 1.60 for predicting no change"}}, "known_limit": "Against 12 measured cases on GaN and SiC, ten of this method's conduction edges were within about 0.8 eV, as often high as low. MgO's was about 3 eV too low, and that of an oxide of Al and Ti 1.5 eV too high. So a change in the barrier for electrons between insulators was no better than predicting none. Where our DFT code holds a lanthanide's 4f shell in the core, it uses pslibrary's PAW files with an added f projector. That projector was set by agreement with VASP, so a repeat in VASP isn't wholly independent.", "caveats": ["The learned potential treated Nd as La. DFT has Nd with its 4f shell in the core, so the edges leave out any 4f levels.", "By our own rule, a cell is partly crystallised if its cations' strongest Bragg peak is over half a perfect crystal's. Glassy ones have 0.15 to 0.4 of it, and some lie between.", "The hybrid's gaps of these glasses can miss those of real films by about 2 eV either way. Silica's is 9.9 eV against a measured 8.9 (Afanas'ev and Stesmans, 2000), and MgO's barriers on GaN are 2.3 eV for holes and 0.1 for electrons, against a measured 1.2 and 2.8 (Supardan and colleagues, 2019)."], "against_photoemission": "This very pair wasn't compared. In the check's Ta₂O₅ on GaN, the insulator's conduction edge over the channel's valence edge is 0.78 eV above one group's measured value, and the barrier for holes is 0.44 eV above one group's measured value. This design may miss by another amount.", "percent_of_stacks_with_a_gap": 100.0, "channel_gap_ev": 3.154, "values": {"electron_barrier_ev": 1.526, "hole_barrier_ev": 0.956, "insulator_gap_ev": 5.636, "density_g_cm3": 7.244, "optical_permittivity": 4.042}, "standard_errors_of_sampling": {"electron_barrier_ev": 0.126, "hole_barrier_ev": 0.11, "insulator_gap_ev": 0.13, "density_g_cm3": 0.133, "optical_permittivity": 0.08}, "partly_crystallised_but_counted_with_the_rest": {"stacks": "0 of 10", "cells_of_the_glass": "0 of 6"}, "definitions": "The barrier for holes is the channel's valence edge less the insulator's, and that for electrons is the insulator's conduction edge less the channel's. By our own rule, the glass's valence edge passes over one filled level for every 20 anions, which in oxides usually puts it 0.2 to 0.7 eV under the highest, and with nitrogen can put it further. Its conduction edge passes over up to as many empty levels that are spread over fewer than ten atoms.", "run_times": ["r²SCAN and HSE06 on the channel's crystal in our DFT code (4 atoms): 11 s on 16 vCPUs (Intel Xeon).", "melt, quench and vibrations of the glass with PET-MAD, 6 runs (99 atoms): 1,035 to 1,217 s each on 4 vCPUs (Intel Xeon).", "r²SCAN relaxation of the glass in our DFT code, 6 runs (99 atoms): 221 to 870 s each on 16 vCPUs (AMD EPYC, Intel Xeon).", "levels of the glass in our DFT code, once with HSE06 and twice with dielectric-dependent PBE0, 6 runs (99 atoms): 238 to 509 s each on 16 vCPUs (AMD EPYC, Intel Xeon).", "melt and quench of the insulator on the channel with PET-MAD, 10 runs (276 atoms): 773 to 1,729 s each on 16 vCPUs (AMD EPYC, Intel Xeon).", "r²SCAN relaxation of the stack in our DFT code, 10 runs (366 atoms): 447 to 1,585 s each on 16 vCPUs (AMD EPYC, Intel Xeon)."]}